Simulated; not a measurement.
{"formula": "ZnSe3O9", "space_group": "Cc", "property": "elastic stiffness", "method": {"name": "r²SCAN, from the stresses under strains of about 1% with the atoms relaxed, at 0 K", "program": "dft", "known_error": "In our tests of r²SCAN on semiconductors and insulators without moments, the bulk modulus was typically 6% from the measured one (167 crystals), and the shear modulus 4%, mostly too high (57)."}, "notes": ["The constants are the independent ones, in Voigt's notation, with x along a and y in the plane of a and b.", "The first three moduli are a polycrystal's, as Hill's means of Reuss's and Voigt's bounds, and they give the sound speeds and the Debye temperature. The hydrostatic bulk modulus is a single crystal's, in the limit of zero pressure. The minimum conductivity is Cahill's estimate of what vibrations alone would carry in the same solid fully disordered, at high temperature, and isn't the crystal's.", "An elastically stable crystal can still have unstable vibrations.", "The remaining notes are on the crystal's structure and ground state.", "The gap in r²SCAN is typically 20 to 30% too narrow, by our tests."], "caution": "Some of these results are doubtful; see the notes after them.", "values": {"bulk_modulus_GPa": 24.7, "shear_modulus_GPa": 8.0, "young_modulus_GPa": 21.7, "poisson_ratio": 0.35, "elastically_stable": true, "elastic_constants_GPa": {"C11": 49.2, "C12": 17.7, "C13": 31.1, "C22": 50.5, "C23": 21.4, "C33": 32.5, "C44": 12.5, "C55": 11.5, "C66": 8.1, "C15": -9.7, "C25": -1.6, "C35": -12.4, "C46": 3.0}, "density_g_per_cm3": 3.74, "hydrostatic_bulk_modulus_GPa": 19.0, "bulk_modulus_bounds_GPa": [19.0, 30.3], "shear_modulus_bounds_GPa": [5.5, 10.6], "universal_anisotropy_index": 5.2, "bulk_over_shear_modulus": 3.07, "young_moduli_along_x_y_z_GPa": [18.0, 28.8, 5.7], "linear_compressibilities_along_x_y_z_per_TPa": [-4.66, -1.71, 59.1], "longitudinal_sound_speed_km_per_s": 3.08, "transverse_sound_speed_km_per_s": 1.47, "mean_sound_speed_km_per_s": 1.65, "debye_temperature_K": 198, "minimum_lattice_thermal_conductivity_W_per_m_K": 0.54}, "structure": {"cell": {"a": 11.8, "b": 7.427, "c": 11.169, "beta": 125.86}, "sites": [["Zn", "4a", 0, 0.131, 0], ["Se", "4a", 0.1112, 0.1431, 0.8035], ["Se", "4a", 0.2026, 0.5134, 0.192], ["Se", "4a", 0.3049, 0.1736, 0.5891], ["O", "4a", -0.0058, 0.2165, 0.8272], ["O", "4a", 0.0272, -0.0055, 0.6709], ["O", "4a", 0.0686, 0.3637, 0.656], ["O", "4a", 0.1666, 0.3058, 0.1427], ["O", "4a", 0.1628, 0.0482, 0.5028], ["O", "4a", 0.2377, 0.4025, 0.569], ["O", "4a", 0.3356, 0.5486, 0.3611], ["O", "4a", 0.414, 0.1352, 0.7611], ["O", "4a", 0.3571, 0.1894, 0.4832]], "relaxed_in": "r²SCAN", "starting_structure": "a calculated one from the Alexandria database"}, "ground_state": {"method": "r²SCAN", "program": "dft", "energy_above_hull_meV_per_atom": 70, "magnetic_order": "none"}, "notes_on_the_results": {"notes": ["The crystal is so anisotropic that its polycrystal's moduli are only a rough guide.", "The remaining notes are on the crystal's structure and ground state.", "The crystal's relaxation moved far from the starting structure."]}, "run_times": {"this_property": ["r²SCAN relaxation in a fixed cell for the elastic constants, 9 runs (26 atoms, 48 k-points): from 39 s (4 steps) to 3.3 min (9 steps) on 16 vCPUs (Intel Xeon), summing to 15 min."]}}